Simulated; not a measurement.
{"formula": "La5GeSe4", "space_group": "I4/m", "property": "plasma frequency and Fermi velocity", "method": {"name": "r²SCAN+rVV10", "program": "The DFT code and BoltzTraP2 26.3.1", "known_error": "In our tests on 28 metals, its plasma frequencies missed the measured ones by 13% in the median and were mostly too high, most of all in the magnets Fe and FeSn, at 1.7 and 2.6 times the measured."}, "notes": ["BoltzTraP2 interpolated the bands from 282 irreducible k-points. The sums over the Fermi surface are at 300 K, without spin–orbit coupling. The plasma frequency is Drude's, unscreened. All electrons are taken to have one mean free path λ, which isn't calculated. Correlations that make electrons heavier are left out."], "structure": {"cell": {"a": 9.687, "c": 6.114}, "sites": [["La", "2a", 0, 0, 0], ["La", "8h", 0.2052, 0.4013, 0], ["Ge", "2b", 0, 0, 0.5], ["Se", "8h", 0.0994, 0.6987, 0]], "relaxed_in": "r²SCAN+rVV10", "starting_structure": "a calculated one from the Alexandria database"}, "values": {"plasma_frequency_eV": 4.15, "rms_fermi_velocity_1e5_m_per_s": 6.51, "resistivity_times_mean_free_path_1e-16_ohm_m2": 19.2, "lowest_plasma_frequency_eV": 4.01, "highest_plasma_frequency_eV": 4.42, "resistivity_times_mean_free_path_along_best_axis_1e-16_ohm_m2": 16.9, "resistivity_times_mean_free_path_along_worst_axis_1e-16_ohm_m2": 20.6}, "ground_state": {"method": "r²SCAN+rVV10", "program": "dft", "energy_above_hull_meV_per_atom": 1, "magnetic_order": "none"}, "notes_on_the_results": {"notes": ["The plasma frequency is 4.01 eV in the ab plane and 4.42 along c, with a root mean square of 4.15. On their own k-mesh, these sums have 0.45 states per eV and atom at the Fermi level.", "The resistivity times λ is 20.6 × 10⁻¹⁶ Ω m² in the ab plane and 16.9 along c, with a harmonic mean of 19.2."]}, "run_times": {"this_property": ["r²SCAN+rVV10 single point with band energies, 2 runs (10 atoms, 160 k-points): 10 s (bands at 42 k-points) and 14 s (bands at 112 k-points) on 16 vCPUs (AMD EPYC).", "BoltzTraP2, band interpolation and Boltzmann transport, 3 runs (10 atoms, 6 bands): from 3 s (112 irreducible k-points) to 5 s (282 irreducible k-points) on 4 vCPUs (AMD EPYC), summing to 12 s.", "r²SCAN+rVV10 single point with band energies, 3 runs (10 atoms, 160 k-points): from 20 s (bands at 282 k-points) to 29 s (bands at 320 k-points) on 16 vCPUs (AMD EPYC), summing to 77 s.", "Together these used 28 vCPU-minutes."]}}